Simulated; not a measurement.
{"formula": "NiPt2Cu", "space_group": "P4/mmm", "property": "optical response and colour of a metal", "method": {"name": "r²SCAN", "program": "dft", "known_error": "In our tests on 21 metals, its reflectance near 633 nm missed the measured one by 4 percentage points in the median, but by 19 to 28 in copper, TiN and AuAl₂, and in an earlier test by 38 in VN."}, "notes": ["The spectrum is that of independent particles, without local fields or spin–orbit coupling. The free electrons' damping isn't calculated, but taken as 0.1 eV. The transitions between bands are smeared by 0.1 eV, and their lifetimes, which would smooth peaks and dips, are left out.", "A reflectance is a flat surface's at normal incidence, and the colour is that of its mirror reflection in daylight. They and ε are means over polarisations. The film is free-standing and has that mean ε, and the sunlight is AM1.5G. The sphere is far smaller than the wavelength, and a value for a range is a mean over photon energy.", "r²SCAN puts the filled d bands of Cu too high, so any transitions from them begin too low, in a true metal by some tenths of an eV. These are the figures of the magnetic order that is given, and can change much with that order. The plasma energy and colour can be far off if the moments are false.", "The lowest plasmon is taken as the first energy at which ε₁ rises through zero with an ε₂ under 2, or under 5 if that zero is sharp.", "The remaining notes are on the crystal's structure and ground state.", "r²SCAN can give a metal moments that are too large, or that the real one lacks, and can choose the wrong order."], "structure": {"cell": {"a": 3.862, "c": 3.566}, "sites": [["Ni", "1a", 0, 0, 0], ["Pt", "2e", 0, 0.5, 0.5], ["Cu", "1c", 0.5, 0.5, 0]], "relaxed_in": "r²SCAN", "starting_structure": "a calculated one from the Alexandria database"}, "values": {"unscreened_plasma_energy_of_free_electrons_eV": 6.45, "least_unscreened_plasma_energy_over_polarisations_eV": 6.13, "polarisation_of_plasmon_and_onset": "none, as they are those of the mean ε", "lowest_plasmon_eV": null, "interband_onset_eV": null, "reflectance_percent": {"450 nm": 61, "550 nm": 67, "633 nm": 68, "650 nm": 68}, "permittivity_at_633_nm": {"ε1": -13, "ε2": 22}, "interband_ε2": {"0.5 eV": 78, "0.75 eV": 60, "1 eV": 51, "1.25 eV": 32, "1.5 eV": 26, "2 eV": 21, "3 eV": 12, "5 eV": 4.9}, "plasmonic_quality_−ε1/ε2_at_633_nm": 0.59, "colour_CIELAB": {"L*": 85, "a*": 0, "b*": 4, "C*": 4}, "sunlight_absorbed_by_an_opaque_piece_percent": 28, "daylight_through_a_10_nm_film_percent": 21, "width_of_hyperbolic_range_eV": 0.0, "absorption_of_a_small_sphere_in_water_um2_per_um3": {"400 to 700 nm": 15, "700 to 1350 nm": 3.3}, "mean_interband_ε2_from_800_to_2500_nm": 47}, "ground_state": {"method": "r²SCAN", "program": "dft", "energy_above_hull_meV_per_atom": 24, "magnetic_order": "ferromagnetic"}, "notes_on_the_results": {"notes": ["The free electrons' plasma energy is 6.45 eV (6.6 across c and 6.1 along c). The mean ε₁ first rises through zero at 5.84 eV, but with an ε₂ of 4.7 that is too damped to count as a plasmon. With such a loss a zero counts only if its width is under a fifth of its energy, and this one's width is more than that energy. The mean ε has no plasmon up to 24 eV.", "The mean ε₂ of the transitions between bands is already over 1 at 0.3 eV, the lowest energy that is looked at, so no onset is given.", "At 633 nm, depending on the polarisation, it reflects 69% across c and 67% along c, a contrast of 2 points.", "The absorption of a small sphere of it in water has no strong, clear peak between 0.5 and 5 eV, but rises to 97 μm² per μm³ by 5 eV. The sphere's plasmon needs ε₁ near −3.5 and a small ε₂.", "From 6.86 eV to 7.48 eV, ε₁ is negative for one polarisation and positive for another, and that is the widest of several such stretches. But to count as hyperbolic it has to be larger in size than ε₂ in both, and no such range is 0.05 eV wide. Within that stretch it comes nearest at 7.19 eV, where ε is −0.46 + 3.5i across c and 0.46 + 3.5i along c."]}, "run_times": {"this_property": ["r²SCAN single point with independent-particle optics (4 atoms, 3,888 k-points, 972-point k-mesh for the optics, 73 bands, k·p interpolation between the k-points, spin-polarised): 2.1 min on 4 vCPUs (AMD EPYC)."]}}